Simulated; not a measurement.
{"formula": "Y4Mg3Mn2", "space_group": "P2/m", "property": "plasma frequency and Fermi velocity", "method": {"name": "r²SCAN", "program": "The DFT code and BoltzTraP2 26.3.1", "known_error": "In our tests on 28 metals, its plasma frequencies missed the measured ones by 13% in the median and were mostly too high, most of all in the magnets Fe and FeSn, at 1.7 and 2.6 times the measured."}, "notes": ["BoltzTraP2 interpolated the bands from 2444 irreducible k-points. The sums over the Fermi surface are at 300 K, without spin–orbit coupling. The plasma frequency is Drude's, unscreened. All electrons are taken to have one mean free path λ, which isn't calculated. Correlations that make electrons heavier are left out.", "These are the figures of the magnetic order that is given, and can change much with that order.", "The remaining notes are on the crystal's structure and ground state.", "r²SCAN can give a metal moments that are too large, or that the real one lacks, and can choose the wrong order."], "caution": "The crystal's structure or ground state is in some doubt; see the notes after the results.", "values": {"plasma_frequency_eV": 1.75, "rms_fermi_velocity_1e5_m_per_s": 1.94, "resistivity_times_mean_free_path_1e-16_ohm_m2": 35.3, "lowest_plasma_frequency_eV": 1.25, "highest_plasma_frequency_eV": 2.3, "resistivity_times_mean_free_path_along_best_axis_1e-16_ohm_m2": 24.1, "resistivity_times_mean_free_path_along_worst_axis_1e-16_ohm_m2": 53.5}, "structure": {"cell": {"a": 7.765, "b": 3.51, "c": 8.766, "beta": 104.45}, "sites": [["Y", "2m", 0.0534, 0, 0.7038], ["Y", "2m", 0.3872, 0, 0.1984], ["Mg", "1b", 0, 0.5, 0], ["Mg", "2n", 0.3066, 0.5, 0.5226], ["Mn", "2n", 0.3374, 0.5, 0.8979]], "relaxed_in": "r²SCAN", "starting_structure": "a calculated one from the Open Quantum Materials Database"}, "ground_state": {"method": "r²SCAN", "program": "dft", "energy_above_hull_meV_per_atom": 63, "magnetic_order": "antiferromagnetic", "kind_of_order_is_decided_in_this_method": false}, "notes_on_the_results": {"notes": ["The plasma frequency is 2.30 eV along b, 1.51 at 5° from the normal to the bc plane and 1.25 at 5° from c, with a root mean square of 1.75. On their own k-mesh, these sums have 0.80 states per eV and atom at the Fermi level.", "The resistivity times λ is 24.1 × 10⁻¹⁶ Ω m² along b, 40.3 normal to the bc plane and 53.5 along c, with a harmonic mean of 35.3.", "The remaining notes are on the crystal's structure and ground state.", "The magnetic order is undecided, since the lowest states are too close to rank with confidence."]}, "run_times": {"this_property": ["r²SCAN single point with band energies, 14 runs (18 atoms, 192 k-points, spin-polarised): from 52 s (bands at 322 k-points) to 3.2 min (bands at 488 k-points) on 16 vCPUs, summing to 25 min.", "BoltzTraP2, band interpolation and Boltzmann transport, 5 runs (18 atoms, 28 bands): from 4 s (52 irreducible k-points) to 36 s (2,444 irreducible k-points) on 4 vCPUs (AMD EPYC), summing to 59 s.", "Together these used 6.8 vCPU-hours."]}}